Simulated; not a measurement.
{"formula": "NaHg2O2I", "space_group": "P6_222", "property": "Seebeck coefficient against doping and temperature", "of": {"carriers": "holes"}, "method": {"name": "Boltzmann equation at a constant relaxation time, on r²SCAN's bands with spin–orbit coupling", "program": "The DFT code and BoltzTraP2 26.3.1", "known_error": "In our only tests with gaps over 1 eV in r²SCAN, on three oxides and TiCoSb, whose gaps reach 2.2 eV, it fell short of all 14 measured coefficients, typically by a third. Our checks add no k-points between the lines that a note describes, so a value can occasionally be off by several times what they show, above all where many bands cross near an edge, as in a supercell."}, "notes": ["Each mass is that of one parabolic band with as many holes and the same conductivity or Seebeck coefficient.", "While one sign of carrier conducts, the coefficient depends on how the relaxation time changes with energy, and not on its length. The second set of values has scattering in proportion to the density of states, which in doped crystals missed measurements by more, nearly always falling short, and sometimes had the wrong sign.", "The highest power factor is sought among the dopings of 10¹⁷ to 10²¹ per cm³ that give the coefficient the carriers' own sign, and leave the Fermi level within 0.5 eV of the gap.", "Doping only moves the Fermi level in the static crystal's bands, which is crude at 10²¹ per cm³. Phonon drag and polarons are left out, and whether the crystal can be so doped or so heated isn't calculated.", "The remaining notes are on the crystal's structure and ground state.", "The gap in r²SCAN is typically 20 to 30% too narrow, by our tests.", "With spin–orbit coupling a gap in r²SCAN is usually too narrow, so it needn't be nearer the real one than the gap without."], "caution": "Some of these results are doubtful; see the notes after them.", "values": {"net_doping_per_cm3": [1e+18, 1e+19, 1e+20, 1e+21], "seebeck_coefficient_microvolt_per_K": {"300 K": [636, 438, 242, 61], "600 K": [702, 504, 306, 118], "900 K": [747, 548, 351, 161]}, "seebeck_coefficient_with_scattering_by_density_of_states_microvolt_per_K": {"300 K": [591, 393, 204, 40], "600 K": [667, 469, 272, 84], "900 K": [707, 510, 313, 121]}, "seebeck_coefficient_by_axis_microvolt_per_K": {"a": {"300 K": [638, 440, 244, 61], "600 K": [701, 502, 304, 112], "900 K": [741, 542, 344, 152]}, "c": {"300 K": [584, 386, 196, 96], "600 K": [755, 558, 368, 238], "900 K": [854, 656, 460, 277]}}, "conductivity_over_relaxation_time_1e18_per_ohm_m_s": {"300 K": [0.026, 0.26, 2.5, 20], "600 K": [0.021, 0.21, 2.0, 17], "900 K": [0.017, 0.17, 1.7, 14]}, "conductivity_over_relaxation_time_by_axis_1e18_per_ohm_m_s": {"a": {"300 K": [0.037, 0.37, 3.7, 30], "600 K": [0.03, 0.3, 3.0, 24], "900 K": [0.024, 0.24, 2.3, 20]}, "c": {"300 K": [0.003, 0.029, 0.26, 1.4], "600 K": [0.0022, 0.022, 0.21, 2.1], "900 K": [0.0026, 0.026, 0.27, 3.0]}}, "undoped_seebeck_coefficient_microvolt_per_K": {"900 K": -502}, "undoped_seebeck_coefficient_with_scattering_by_density_of_states_microvolt_per_K": {"900 K": -920}, "undoped_seebeck_coefficient_by_axis_microvolt_per_K": {"a": {"900 K": -455}, "c": {"900 K": -804}}, "undoped_conductivity_over_relaxation_time_1e18_per_ohm_m_s": {"900 K": 0.00031}, "undoped_conductivity_over_relaxation_time_by_axis_1e18_per_ohm_m_s": {"a": {"900 K": 0.0004}, "c": {"900 K": 0.00012}}, "undoped_carriers_of_each_sign_per_cm3": {"900 K": 4300000000000000.0}, "fermi_level_below_the_valence_band_top_eV": {"300 K": [-0.13, -0.07, 0.0, 0.1], "600 K": [-0.31, -0.19, -0.07, 0.08], "900 K": [-0.52, -0.34, -0.16, 0.05]}, "conductivity_mass_in_electron_masses": {"300 K": [1.1, 1.1, 1.1, 1.4], "600 K": [1.4, 1.4, 1.4, 1.7], "900 K": [1.7, 1.7, 1.7, 2.0]}, "seebeck_mass_in_electron_masses": {"300 K": [3.0, 3.0, 3.0, 2.1], "600 K": [2.5, 2.5, 2.5, 2.2], "900 K": [2.4, 2.4, 2.4, 2.3]}, "highest_power_factor_over_relaxation_time_1e10_W_per_m_K2_s": {"300 K": 17, "600 K": 28, "900 K": 37}, "doping_at_that_power_factor_per_cm3": {"300 K": 2e+20, "600 K": 4e+20, "900 K": 8e+20}, "seebeck_coefficient_at_that_power_factor_microvolt_per_K": {"300 K": 170, "600 K": 180, "900 K": 178}, "gap_of_these_bands_eV": 1.67}, "structure": {"cell": {"a": 6.692, "c": 10.117}, "sites": [["Na", "3a", 0, 0, 0], ["Hg", "6f", 0.5, 0, 0.167], ["O", "6j", 0.1497, 0.2994, 0.5], ["I", "3d", 0.5, 0, 0.5]], "relaxed_in": "r²SCAN", "starting_structure": "a measured one from the Crystallography Open Database"}, "ground_state": {"method": "r²SCAN", "program": "dft", "energy_above_hull_meV_per_atom": 0, "magnetic_order": "none"}, "notes_on_the_results": {"notes": ["The bands have a gap of 1.67 eV, against a gap of 1.86 eV without spin–orbit coupling.", "Within 0.3 eV of their top, the valence bands have maxima at M (3 valleys), at a point near k = (0.29, 0.29, 0.11) (2 valleys, in one spin–orbit branch, 0.18 eV lower), at H (2 valleys, in one spin–orbit branch, 0.22 eV lower), at a point near k = (0.29, 0.29, 0.14) (2 valleys, in one spin–orbit branch, 0.22 eV lower) and further off at other points. Here k is in the reciprocal axes of the conventional cell. Valleys with a barrier of under 15 meV between them count as one. Where the coupling parts the spins, a valley that is named for a point may lie beside it. Where two bands cross, the interpolation can make the crossing look like a valley.", "The sums count the calculated bands' states within 1.2 eV of the band edges, with BoltzTraP2's limit on the Fermi function's argument (fd._FD_XMAX) set to 60. For the second set, our script finds the mean squared velocity at each energy in bins of 0.005 meV, on up to eight randomly shifted k-meshes.", "BoltzTraP2 interpolated the bands from 189 k-points that symmetry leaves distinct, and misses further points near the edges by about 1 meV. The crystal's lattice planes lie up to 10.1 Å apart, so each k-point near a band edge was put on a line of 16 across the zone, at right angles to those planes. As a check, the sums were repeated with lines of half as many, and with a Fourier series that is smoother from one line to the next, each time with other random shifts. That changes the given tables of Seebeck coefficients and conductivities by 2% or less, with a coefficient's size taken as at least 86 μV/K and at most 500.", "The undoped values hang on the gap, and the coefficient above all on the assumption that electrons and holes have the same relaxation time. At 900 K they hold only for a perfect crystal, since a real one's defects can outnumber so few carriers. At 300 and 600 K so few carriers cross the gap that they aren't given.", "The values without an axis are for grains of all orientations side by side. It can conduct under 5% as well along c as it does at best, so the coefficient there is of little use."]}, "run_times": {"this_property": ["r²SCAN+SOC single point with band energies, 3 runs (18 atoms, 48 k-points): from 51 s (bands at 28 k-points) to 2.2 min (bands at 88 k-points) on 16 vCPUs (Intel Xeon), summing to 4.4 min.", "r²SCAN+SOC single point with band energies (18 atoms, 48 k-points, bands at 98 k-points): 4.5 min on 16 vCPUs (Intel Xeon).", "BoltzTraP2, band interpolation and Boltzmann transport, 3 runs (18 atoms, 24 bands): from 20 s (125 irreducible k-points) to 25 s (189 irreducible k-points) on 4 vCPUs (Intel Xeon), summing to 67 s.", "BoltzTraP2, band interpolation and search for valleys (18 atoms, 24 bands, 97 irreducible k-points): 2 s on 4 vCPUs (AMD EPYC).", "Together these used 2.5 vCPU-hours."]}}